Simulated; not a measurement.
{"formula": "CeMg2Ni9", "space_group": "R-3m", "property": "surface energy and work function", "of": {"face": "(1 0 -1 1)", "terminations": ["Ce, with Ni at 0.33 Å beneath it as cut", "Ni, with Mg at 0.26 Å beneath it as cut"]}, "method": {"name": "r²SCAN on a slab", "program": "dft", "known_error": "In our r²SCAN tests on four faces of Fe and Ni, work functions were 0.25 to 1.0 eV too low, and Fe's mean surface energy matched measurement; other magnets' are untested."}, "notes": ["The slab was started in the crystal's magnetic order, and no other was tried at the face.", "Its f electrons can settle in other orbitals than the crystal's, which isn't checked directly. In our tests that moved a metal's surface energy by about 0.1 J/m², and made an oxide's far too high.", "The surface stress is rough: in our test on one face of a metal, it went from 0.8 to 1.9 N/m with the mesh and the thickness.", "The moments are sizes, for each element's outermost atoms, however deep those lie. Each is within a sphere whose radius is about 0.4 of its atom's shortest bond, so a change in that bond at the face changes the value by that alone.", "The cut breaks 23.5 Ce–Ni (2.78 to 3.12 Å), 20.9 Mg–Ni (2.79 to 2.83 Å), 18.3 Ni–Ni (2.38 to 2.78 Å), 5.2 Mg–Mg (2.96 Å) and 2.6 Ce–Mg (3.40 Å) bonds per nm², for the two new faces together.", "The slab's two sides differ, so its energy and stress are their means, and any pair of numbers is in the order of the terminations.", "The slab is bare and stoichiometric. A learned potential (PET-OMat) chose its cut and starting positions, from which r²SCAN relaxed it, with its middle held. A reconstruction may have been missed, and no other thickness was tried.", "The remaining notes are on the crystal's structure and ground state.", "r²SCAN leaves the 4f electron of trivalent Ce at the Fermi level, which can make an insulator a metal. A partly filled 4f shell has several states in r²SCAN, and a calculation can end in one that is up to 0.1 eV per atom above the lowest."], "caution": "The crystal's structure or ground state is in some doubt; see the notes after the results.", "values": {"mean_surface_energy_J_per_m2": 1.92, "work_function_eV": [2.86, 3.88], "mean_tensile_surface_stress_averaged_over_directions_N_per_m": 1.4, "outer_atoms_move_out_from_slab_middle_A": [{"Ce": -0.14}, {"Ni": -0.13}], "moment_within_spheres_of_topmost_atoms_μB": [{"Ce": 0.9, "Ni": 0.31}, {"Ce": 0.41, "Ni": 0.74}], "their_moment_within_spheres_in_the_crystal_μB": [{"Ce": 0.4, "Ni": 0.41}, {"Ce": 0.4, "Ni": 0.41}]}, "structure": {"cell": {"a": 4.812, "c": 23.494}, "sites": [["Ce", "3a", 0, 0, 0], ["Mg", "6c", 0, 0, 0.1447], ["Ni", "3b", 0, 0, 0.5], ["Ni", "6c", 0, 0, 0.3341], ["Ni", "18h", 0.1651, 0.8349, 0.2486]], "relaxed_in": "r²SCAN", "starting_structure": "a calculated one from the Materials Project", "slab": {"atoms": 36, "thickness_A": 12.3, "surface_cell": {"a": 4.81, "b": 8.31, "gamma": 106.8}}}, "ground_state": {"method": "r²SCAN", "program": "dft", "energy_above_hull_meV_per_atom": 0, "magnetic_order": "ferrimagnetic"}, "notes_on_the_results": {"notes": ["Another cut of this face gives 1.92 J/m².", "The remaining notes are on the crystal's structure and ground state.", "DFT often gives a metal weak moments that the real one lacks, so this one's may not be real."]}, "run_times": {"this_property": ["The learned potential PET-OMat, first guess at the structure, which DFT may not use (12 atoms): 8 s on 4 vCPUs (AMD EPYC).", "The learned potential PET-OMat, screening and relaxations of candidate slabs, 4 runs (at most 96 atoms): from 71 s (1 face) to 4.0 min (12 faces) on 16 vCPUs, summing to 7.9 min.", "r²SCAN relaxation in a fixed cell, 5 runs (spin-polarised, cell with vacuum): from 55 s (24 atoms, 64 k-points, 4 steps) to 6.4 min (48 atoms, 40 k-points, 4 steps) on 16 vCPUs, summing to 18 min.", "r²SCAN single point, 10 runs (spin-polarised): from 43 s (24 atoms, 144 k-points, cell with vacuum) to 12 min (72 atoms, 48 k-points, cell with vacuum) on 16 vCPUs, summing to 39 min.", "Together these used 17 vCPU-hours.", "These runs were for 5 cuts of its faces together."]}}